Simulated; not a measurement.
{"formula": "Bi2RuO6", "space_group": "P4_2/mnm", "property": "magnetic moments under pressure", "method": {"name": "r²SCAN, from cells of slightly less and more volume with the shape and atoms relaxed, at 0 K", "program": "dft", "known_error": "In our tests of r²SCAN on three strongly magnetic metals, the net moment's fall with pressure was within 12% of the measured one in two of them, but three times too small in YFe₂, and in 29 crystals whose d ln m/d ln V was 1 or more, another meta-GGA found no magnetic order in half, and typically differed by a factor of two in the rest."}, "notes": ["The values leave out spin–orbit coupling.", "The remaining notes are on the crystal's structure and ground state.", "Without a U, r²SCAN can turn an insulating oxide or halide with moments into a metal.", "The magnetic orders were compared without spin–orbit coupling, which is strong on Ru, and can change which is lowest.", "r²SCAN can give a metal moments that are too large, or that the real one lacks, and can choose the wrong order."], "caution": "Some of these results are doubtful; see the notes after them.", "structure": {"cell": {"a": 4.973, "c": 10.072}, "sites": [["Bi", "4e", 0, 0, 0.3338], ["Ru", "2a", 0, 0, 0], ["O", "4f", 0.2779, 0.2779, 0], ["O", "8j", 0.318, 0.318, 0.3528]], "relaxed_in": "r²SCAN", "starting_structure": "a calculated one from the Alexandria database"}, "values": {"log_moment_slope_with_log_volume": 1.05, "hydrostatic_bulk_modulus_GPa": 143}, "ground_state": {"method": "r²SCAN", "program": "dft", "energy_above_hull_meV_per_atom": 67, "magnetic_order": "antiferromagnetic"}, "notes_on_the_results": {"notes": ["With 2% less and more volume (steps of 0.02 in ln V), and the shape and atoms relaxed, in the same magnetic order, the pressure changes by +2.98 and −2.75 GPa, which is a bulk modulus of 143 GPa. Each 1% of volume changes a by 0.42% and c by 0.16%.", "The integral of the spin density's size, which is 0.24 μB per atom, changes by −2.31% when squeezed and by +1.91% when stretched, so d ln m/d ln V is 1.05.", "Its elastic constants didn't settle whether the structure is mechanically stable, and these results are for it with its symmetry kept.", "The remaining notes are on the crystal's structure and ground state.", "The crystal lies 67 meV per atom above another structure of this formula, one built by analogy with a form of Bi₂WO₆, in space group C2/m."]}, "run_times": {"this_property": ["r²SCAN relaxation in a fixed cell, 6 runs (36 atoms, 200 k-points, spin-polarised): from 61 s (2 steps) to 2.1 min (5 steps) on 16 vCPUs (AMD EPYC), summing to 9.6 min."]}}